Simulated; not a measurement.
{"material": "amorphous SiO₂/largely crystalline HfO₂ with an oxide layer of 75% Dy and 25% Rb", "family": "dipole layers between amorphous silica and largely crystalline hafnia", "design": {"dopant": "Rb", "codopant": "Dy", "share": 75}, "added_cations_1e14_per_cm2": {"Dy": 5.44, "Rb": 1.81}, "method": "Learned potentials made this structure. NEP89 quenched the two films, and PET-MAD relaxed them, and then, with every mass set to 25 u, melted the middle of the stack at 5000 K, held it at 3200 K for 4.5 ps, cooled it to 1400 K in 9 ps and then to 100 K, and relaxed it. r²SCAN in our DFT code at 500 eV (PAW, Γ point, dipole correction) then relaxed it for up to 12 steps, towards 0.12 eV/Å. Atoms tagged 0 stayed where the potentials put them, and those tagged 2 moved as one body. The undoped stacks' and crystalline oxides' values were calculated beforehand in our DFT code, with the same PAW files. A threshold shift is the vacuum step of a blank, which is the same stack with a layer of HfO₂, less this stack's. The learned potential is poor for open 4f shells, so it melted Y in place of Dy, and only the DFT relaxation tells the two apart. There Dy is trivalent, with its 4f electrons held in the core, so their levels are left out of the gap.", "check_against_measurements": "This method missed its check: for six elements, differences between mean shifts were 0.32 V off, where 0.25 was allowed and predicting no change gives 0.44. That supports a large change's direction, and not its size. The other quantities are unchecked. Measured with Dy alone, in other stacks: about −0.25 V from a 1 nm cap, of which an unknown share reached the interface (Van Elshocht et al., Journal of Vacuum Science and Technology B 27, 209, 2009). No measured shift was compared for Rb.", "limits": "There is no silicon channel, gate metal or fixed charge, and the layer was put at the interface by hand. The potentials have no explicit long-range electrostatics. PET-MAD's energies favour large dipoles more than r²SCAN's do, so it probably exaggerates differences between layers. The slab's free faces can set its gap. The melt's height is fixed by an assumed volume for each oxide, which the added thickness mostly repeats.", "note": "This is one small glass. Its step scatters from glass to glass by 0.6 to 1.2 V, depending on the layer, so only the mean of many is a prediction. A state's shares are as our DFT code divides it among the atoms, and another division would give other shares.", "caution": "Some of these results are doubtful; see the notes after them.", "zero_of_the_shifts": "The blank only adds HfO₂ to HfO₂, which should shift nothing, yet its vacuum step lies 0.26 ± 0.05 V from that of the stack with no layer, for an unknown cause. So the zero of these shifts is unsure by about that much, and those from the blank were mostly more negative than the measured ones.", "threshold_shift_of_all_cells_V": {"mean": -0.789, "standard_error": 0.092, "cells": 127, "mean_from_the_stack_with_no_layer": -0.521}, "r2SCAN": {"vacuum_step_hafnia_less_silica_eV": -0.157, "slab_gap_eV": 4.302, "highest_filled_state_shares": {"O": 0.94, "Si": 0.0, "Hf": 0.04, "Dy": 0.01, "Rb": 0.0}, "lowest_empty_state_shares": {"O": 0.47, "Si": 0.0, "Hf": 0.53, "Dy": 0.01, "Rb": 0.0}, "threshold_shift_V": -0.297, "largest_force_left_eV_per_angstrom": 0.092, "dopants": {"Dy": {"effective_coordination_number": 5.55, "oxygen_bond_angstrom": 2.254, "share_of_its_oxygens_on_Si": 0.24, "share_of_its_oxygens_on_Hf": 0.8}, "Rb": {"effective_coordination_number": 6.32, "oxygen_bond_angstrom": 2.896, "share_of_its_oxygens_on_Si": 0.62, "share_of_its_oxygens_on_Hf": 0.38}}, "Si_O_Si_bridges": 45, "oxygens_on_one_Si": 6, "O_O_bonds": 0}, "structure_from_the_learned_potentials": {"cell_angstrom": [10.5, 10.5, 30.0], "elements": "O O Si Si Si O O O Si O O Si O O Si O Si O Si Si O O O O O Si O Si O O O O Si O Si Si O O Si O O O O Si O O O O O O Si O O Si O O O O O O Si O Si O Si Si O O O Si Si O O O O O O O Hf O O Hf O Hf O Hf Hf O Hf O Hf Hf O O Hf O O O Hf O O O O O O Hf O O Hf O O Hf O O Hf O Hf O Hf O Hf Hf Hf O Hf O Hf O O O Hf O O O O O O O O O Hf O O Hf Dy Rb O O Dy O O Dy O Dy O O Dy O Rb O Dy O", "tags": "111000111001100110111010000111100000001000100111101011110011111010111000221111211121221112211211222122211221112111112111122122111212121122111112111111111111111111", "positions_angstrom": [[3.4, 0.13, 10.303], [9.903, 0.617, 11.009], [0.586, 6.102, 11.274], [5.177, 0.056, 7.134], [10.236, 8.836, 7.52], [8.065, 0.122, 8.833], [3.173, 3.892, 12.507], [0.931, 9.703, 12.681], [6.435, 2.617, 14.279], [1.141, 4.42, 7.913], [4.697, 5.555, 5.953], [1.768, 3.256, 11.908], [2.434, 8.147, 14.312], [2.021, 5.082, 5.548], [1.091, 3.98, 6.347], [1.425, 7.161, 12.121], [5.383, 0.088, 12.982], [6.965, 6.523, 7.096], [9.152, 10.083, 9.979], [4.625, 4.037, 9.474], [1.046, 6.237, 9.718], [5.476, 10.496, 8.697], [7.959, 6.886, 9.427], [4.266, 1.364, 6.734], [8.49, 2.088, 7.104], [3.159, 6.142, 6.079], [2.283, 10.496, 5.763], [4.916, 10.042, 10.179], [0.772, 4.538, 11.745], [1.999, 2.455, 10.521], [5.674, 0.318, 11.385], [9.384, 10.019, 6.724], [2.674, 8.983, 6.277], [4.204, 9.258, 6.854], [2.622, 1.268, 6.747], [8.585, 3.684, 6.76], [8.774, 4.814, 7.941], [2.877, 6.382, 7.666], [2.95, 1.529, 9.623], [6.706, 0.15, 6.527], [2.934, 7.616, 5.395], [1.292, 8.655, 7.108], [9.632, 0.732, 13.771], [8.154, 0.487, 7.255], [1.854, 2.555, 6.168], [8.438, 8.99, 10.965], [3.212, 4.813, 9.644], [6.528, 1.09, 13.631], [5.333, 4.242, 10.91], [9.471, 7.399, 7.327], [4.67, 4.585, 12.357], [7.084, 4.106, 6.169], [4.969, 8.435, 10.624], [0.116, 0.606, 12.528], [5.637, 3.819, 13.421], [5.575, 8.9, 13.131], [10.009, 3.853, 5.914], [5.543, 4.683, 8.317], [4.055, 0.483, 13.759], [9.502, 6.479, 11.455], [8.275, 7.378, 10.907], [4.687, 6.268, 12.478], [1.142, 8.2, 13.376], [2.164, 1.002, 8.307], [5.465, 7.674, 12.014], [2.068, 5.464, 8.729], [0.991, 2.079, 12.773], [4.239, 2.476, 9.25], [5.6, 2.462, 15.667], [8.352, 6.4, 7.959], [6.032, 5.204, 6.843], [10.206, 9.215, 9.1], [9.326, 3.376, 22.96], [1.82, 10.236, 22.342], [9.775, 1.73, 20.883], [9.895, 10.42, 18.966], [3.8, 3.328, 17.259], [10.352, 7.627, 14.201], [3.262, 8.637, 22.79], [10.387, 6.43, 18.788], [7.447, 4.717, 20.851], [9.362, 8.337, 18.554], [9.904, 8.72, 24.605], [5.784, 3.737, 21.514], [1.85, 1.641, 24.267], [3.031, 1.6, 22.604], [6.275, 10.383, 18.422], [4.935, 5.748, 21.698], [6.54, 7.156, 17.441], [4.08, 3.418, 22.756], [8.637, 1.457, 22.756], [0.583, 0.034, 20.671], [2.384, 7.523, 18.441], [6.761, 4.792, 23.501], [5.855, 0.148, 21.685], [1.729, 1.985, 15.955], [9.717, 7.07, 22.719], [7.163, 7.783, 24.532], [5.888, 6.656, 23.58], [0.152, 8.517, 20.334], [9.831, 10.211, 22.465], [1.455, 3.592, 22.467], [1.931, 8.688, 24.42], [6.81, 2.117, 22.174], [7.901, 3.163, 14.573], [0.577, 6.963, 24.18], [1.674, 6.852, 22.482], [1.854, 1.818, 20.898], [5.845, 7.278, 20.584], [1.496, 3.331, 18.692], [1.843, 5.067, 24.49], [5.813, 3.405, 17.611], [7.002, 4.955, 17.871], [5.346, 9.359, 19.995], [8.805, 1.643, 18.851], [7.356, 0.42, 20.094], [8.67, 5.28, 22.721], [7.689, 7.266, 19.533], [0.627, 3.602, 20.527], [2.073, 0.01, 19.157], [1.472, 6.928, 20.175], [2.974, 5.213, 22.781], [0.462, 3.425, 24.161], [7.667, 9.183, 17.654], [8.333, 8.579, 23.127], [9.846, 1.46, 24.448], [3.503, 9.093, 18.741], [9.939, 5.176, 20.994], [4.52, 0.814, 18.026], [7.33, 10.373, 23.124], [1.865, 3.899, 16.814], [9.867, 5.25, 24.501], [8.585, 6.824, 17.076], [5.347, 8.428, 22.343], [7.362, 7.039, 22.097], [5.241, 3.487, 19.56], [3.892, 6.803, 23.842], [4.258, 0.06, 23.028], [0.088, 4.37, 15.932], [7.025, 1.811, 17.919], [8.603, 5.343, 19.241], [4.527, 1.499, 21.028], [2.219, 5.07, 20.658], [0.638, 10.31, 24.054], [3.384, 2.188, 19.285], [8.137, 9.319, 14.8], [6.986, 7.088, 11.847], [2.296, 5.784, 16.309], [0.873, 0.113, 17.196], [5.152, 8.839, 17.408], [2.837, 9.695, 16.712], [9.869, 2.47, 15.077], [0.01, 8.69, 16.983], [0.177, 6.635, 16.146], [5.631, 6.72, 15.796], [9.423, 3.518, 19.034], [3.746, 1.079, 15.813], [5.12, 6.752, 18.874], [7.774, 5.802, 14.194], [3.047, 8.266, 20.786], [3.588, 7.553, 15.961], [9.604, 1.493, 16.986]]}, "structure_after_r2SCAN": {"cell_angstrom": [10.5, 10.5, 30.0], "elements": "O O Si Si Si O O O Si O O Si O O Si O Si O Si Si O O O O O Si O Si O O O O Si O Si Si O O Si O O O O Si O O O O O O Si O O Si O O O O O O Si O Si O Si Si O O O Si Si O O O O O O O Hf O O Hf O Hf O Hf Hf O Hf O Hf Hf O O Hf O O O Hf O O O O O O Hf O O Hf O O Hf O O Hf O Hf O Hf O Hf Hf Hf O Hf O Hf O O O Hf O O O O O O O O O Hf O O Hf Dy Rb O O Dy O O Dy O Dy O O Dy O Rb O Dy O", "tags": "111000111001100110111010000111100000001000100111101011110011111010111000221111211121221112211211222122211221112111112111122122111212121122111112111111111111111111", "positions_angstrom": [[3.399, 0.146, 10.306], [9.886, 0.678, 10.97], [0.595, 6.169, 11.244], [5.177, 0.056, 7.134], [10.236, 8.836, 7.52], [8.065, 0.122, 8.833], [3.182, 3.947, 12.449], [0.967, 9.797, 12.569], [6.486, 2.711, 14.178], [1.141, 4.42, 7.913], [4.697, 5.555, 5.953], [1.78, 3.323, 11.85], [2.364, 8.265, 14.291], [2.021, 5.082, 5.548], [1.091, 3.98, 6.347], [1.443, 7.235, 12.071], [5.378, 0.178, 12.932], [6.965, 6.523, 7.096], [9.159, 10.102, 9.975], [4.626, 4.038, 9.469], [1.055, 6.276, 9.686], [5.476, 10.496, 8.697], [7.953, 6.901, 9.423], [4.266, 1.364, 6.734], [8.49, 2.088, 7.104], [3.159, 6.142, 6.079], [2.283, 10.496, 5.763], [4.915, 10.061, 10.174], [0.788, 4.605, 11.702], [1.992, 2.489, 10.479], [5.693, 0.371, 11.335], [9.384, 10.019, 6.724], [2.674, 8.983, 6.277], [4.204, 9.258, 6.854], [2.622, 1.268, 6.747], [8.585, 3.684, 6.76], [8.774, 4.814, 7.941], [2.877, 6.382, 7.666], [2.954, 1.54, 9.619], [6.706, 0.15, 6.527], [2.934, 7.616, 5.395], [1.292, 8.655, 7.108], [9.678, 0.814, 13.742], [8.154, 0.487, 7.255], [1.854, 2.555, 6.168], [8.449, 9.016, 10.962], [3.206, 4.802, 9.634], [6.541, 1.167, 13.566], [5.344, 4.288, 10.882], [9.471, 7.399, 7.327], [4.675, 4.658, 12.318], [7.084, 4.106, 6.169], [4.977, 8.461, 10.604], [0.127, 0.683, 12.478], [5.635, 3.904, 13.373], [5.543, 8.986, 13.096], [10.009, 3.853, 5.914], [5.543, 4.683, 8.317], [4.046, 0.637, 13.654], [9.51, 6.518, 11.431], [8.269, 7.406, 10.906], [4.666, 6.329, 12.43], [1.128, 8.309, 13.291], [2.164, 1.002, 8.307], [5.46, 7.733, 12.012], [2.068, 5.464, 8.729], [0.983, 2.169, 12.715], [4.25, 2.476, 9.246], [5.69, 2.605, 15.583], [8.352, 6.4, 7.959], [6.032, 5.204, 6.843], [10.206, 9.215, 9.1], [9.291, 3.778, 22.772], [1.785, 10.638, 22.154], [9.741, 2.127, 20.685], [9.862, 10.785, 18.782], [3.784, 3.565, 17.014], [10.3, 7.782, 14.068], [3.227, 9.039, 22.602], [10.415, 6.81, 18.629], [7.364, 5.133, 20.618], [9.354, 8.7, 18.409], [9.869, 9.122, 24.417], [5.743, 4.131, 21.32], [1.815, 2.044, 24.078], [2.996, 2.002, 22.416], [6.294, 10.711, 18.247], [4.889, 6.147, 21.526], [6.531, 7.491, 17.284], [4.044, 3.82, 22.568], [8.602, 1.859, 22.568], [0.547, 0.437, 20.492], [2.411, 7.941, 18.226], [6.726, 5.195, 23.313], [5.824, 0.535, 21.504], [1.71, 2.257, 15.757], [9.682, 7.472, 22.531], [7.128, 8.185, 24.343], [5.853, 7.059, 23.392], [0.158, 8.91, 20.149], [9.796, 10.614, 22.277], [1.42, 3.994, 22.279], [1.896, 9.09, 24.232], [6.775, 2.514, 21.96], [7.962, 3.267, 14.336], [0.542, 7.365, 23.992], [1.639, 7.254, 22.293], [1.811, 2.222, 20.718], [5.835, 7.644, 20.408], [1.477, 3.693, 18.504], [1.808, 5.469, 24.301], [5.787, 3.731, 17.451], [6.974, 5.27, 17.677], [5.345, 9.714, 19.808], [8.806, 2.031, 18.668], [7.354, 0.744, 19.929], [8.635, 5.682, 22.533], [7.679, 7.651, 19.361], [0.602, 4.014, 20.34], [2.025, 0.433, 18.959], [1.493, 7.343, 19.964], [2.939, 5.615, 22.593], [0.427, 3.827, 23.973], [7.664, 9.505, 17.451], [8.298, 8.982, 22.938], [9.811, 1.862, 24.26], [3.497, 9.548, 18.584], [9.867, 5.544, 20.808], [4.488, 1.094, 17.912], [7.295, 10.775, 22.936], [1.851, 4.18, 16.627], [9.832, 5.653, 24.313], [8.596, 7.083, 16.986], [5.312, 8.83, 22.155], [7.331, 7.44, 21.915], [5.177, 3.85, 19.366], [3.857, 7.205, 23.654], [4.223, 0.463, 22.84], [0.099, 4.666, 15.693], [7.002, 2.173, 17.826], [8.583, 5.718, 19.024], [4.483, 1.874, 20.842], [2.175, 5.475, 20.454], [0.603, 10.712, 23.866], [3.34, 2.534, 19.1], [8.13, 9.428, 14.648], [6.986, 7.143, 11.86], [2.296, 6.064, 16.27], [0.839, 0.432, 17.008], [5.146, 9.177, 17.242], [2.821, 10.045, 16.547], [9.96, 2.71, 14.865], [-0.033, 9.017, 16.812], [0.217, 6.93, 16.062], [5.616, 7.006, 15.662], [9.417, 3.91, 18.831], [3.736, 1.37, 15.681], [5.128, 7.079, 18.701], [7.849, 5.914, 14.237], [3.024, 8.704, 20.588], [3.575, 7.838, 15.963], [9.611, 1.884, 16.819]]}, "notes_on_the_results": {"known_limit": "Where our DFT code holds a lanthanide's 4f shell in the core, it uses pslibrary's PAW files with an added f projector. That projector was set by agreement with VASP, so a repeat in VASP isn't wholly independent. "}, "run_times": ["melt and quench of 2 cells with the learned potential PET-MAD, 64 runs (162 atoms): 2,013 to 7,165 s each on 4 vCPUs (AMD EPYC, Intel Xeon).", "r²SCAN relaxation in our DFT code, 127 runs (162 atoms): 134 to 1,082 s each on 16 vCPUs (AMD EPYC, Intel Xeon).", "HSE06 single point in our DFT code, 4 runs (162 atoms): 441 to 840 s each on 16 vCPUs (AMD EPYC, Intel Xeon)."]}